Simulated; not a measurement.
{"formula": "GaAl2", "space_group": "Pnma", "property": "orbital make-up of the electronic states", "method": {"name": "r²SCAN, with Löwdin's projections of the states", "program": "our DFT code", "known_error": "In our tests on 61 crystals, our DFT code and VASP agreed within 0.05 eV on a centre and 1 point on a share nine times in ten, but another choice of orbitals often changes a share by 10 to 60% of itself, and typically moves a centre by 0.1 eV, or by 0.3 for an early metal's d and 0.7 for a metal's p."}, "notes": ["Our DFT code projects the states on free atoms' orbitals, made orthogonal by Löwdin's method, and our own script averages over energy, so counts and shares are approximate.", "A shell's centre is the mean energy of the middle 80% of its filled states, over all its element's atoms, and its marks are the means around their 10% and 90% points. Its count includes its share of the bonds, so a formally empty shell has one too.", "Energies are from the Fermi level, and states are counted down to −17 eV. A shell may have gaps between its marks, so its centre is a mean and needn't be a level. Weight in a distant band can pull a mark far out, and the centre too.", "Densities of states are of both spins, and are converged to about 5%, except beside narrow peaks and in dips. Those at the Fermi level are averaged over about 0.1 eV, so beside a steep edge they take in its tail.", "The rest of the states lies in shells that aren't named, such as most elements' outer s, or in no orbital, as between the atoms."], "values": {"filled_shells": {"Ga 4s": {"electrons_per_atom": 1.2, "centre_eV": -5.75, "lower_mark_eV": -10.5, "upper_mark_eV": -1.1}, "Ga 4p": {"electrons_per_atom": 2.1, "centre_eV": -4.45, "lower_mark_eV": -9.2, "upper_mark_eV": -0.8}, "Al 3p": {"electrons_per_atom": 1.9, "centre_eV": -4.73, "lower_mark_eV": -9.7, "upper_mark_eV": -0.9}}, "states_at_the_fermi_level_per_eV_per_atom": 0.4, "mean_states_per_eV_per_atom_in_ranges_from_the_fermi_level": {"−1.5 to 0 eV": 0.35, "−0.3 to 0 eV": 0.37, "0 to 0.3 eV": 0.34, "0 to 1.5 eV": 0.37}, "shares_at_the_fermi_level_percent": {"Al 3p": 40, "Ga 4p": 22, "Ga 4s": 11, "the rest": 27}, "states_at_the_fermi_level_per_eV_per_atom_of_its_element": {"Ga 4s": 0.13, "Ga 4p": 0.27, "Al 3p": 0.24}}, "structure": {"cell": {"a": 5.765, "b": 3.914, "c": 8.65}, "sites": [["Ga", "4c", 0.13, 0.25, 0.0893], ["Al", "4c", 0.12, 0.25, 0.7497], ["Al", "4c", 0.1306, 0.25, 0.4203]], "relaxed_in": "r²SCAN", "starting_structure": "a calculated one from the Alexandria database"}, "ground_state": {"method": "r²SCAN", "program": "our DFT code", "energy_above_hull_meV_per_atom": 66, "magnetic_order": "none"}, "notes_on_the_results": {"notes": ["Within 1.5 eV of the Fermi level the density of states, per eV and atom and averaged over about 0.1 eV, is highest (0.40) at +1.00 eV. Within 1.5 eV of the Fermi level it is lowest (0.32) at −1.10 eV."]}, "run_times": {"this_property": ["Our DFT code, r²SCAN single point with density of states (12 atoms, 216 k-points, 1,632-point k-mesh for the density of states): 19 s on 16 vCPUs (AMD EPYC)."]}}